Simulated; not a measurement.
{"formula": "C12H10Br3N2Sb", "space_group": "P-1", "property": "Mössbauer parameters", "of": {"nucleus": "121Sb"}, "method": {"name": "r²SCAN+rVV10", "program": "dft", "known_error": "In our tests its isomer shifts missed 16 measured ones by 0.5 mm/s on average, and its quadrupole couplings missed 83 measured ones of various elements, three of them Sb's, by 10% in the median."}, "notes": ["The parameters are for atoms at rest. Velocities are for the γ ray of 37.13 keV. The coupling is eQVzz, for the ground level's tabulated quadrupole moment Q of −543 mb (Stone, IAEA, INDC(NDS)-0833, 2021).", "The isomer shift is against InSb, from the density at the nucleus by a straight line that is fitted to the measured shifts of 16 sites. In our tests that line put InSb itself at +0.47 mm/s, and not at zero. How well it ranks similar crystals hasn't been tested.", "Spin–orbit coupling is left out, which can move the gradients at and beside Sb. In our tests it moved some heavy elements' by next to nothing, and Bi's in Bi₂Se₃ by over half.", "Where the asymmetry is near 1, the signs and Vzz's axis say little.", "The remaining notes are on the crystal's structure and ground state.", "The gap in r²SCAN+rVV10 is typically 20 to 30% too narrow, by our tests."], "structure": {"cell": {"a": 9.009, "b": 9.096, "c": 9.814, "alpha": 67.01, "beta": 80.75, "gamma": 76.36}, "sites": [["N", "2i", 0.13, 0.0819, 0.2173], ["N", "2i", 0.2356, 0.2642, 0.735], ["H", "2i", 0.0357, 0.7435, 0.732], ["H", "2i", 0.091, 0.3612, 0.8775], ["H", "2i", 0.1455, 0.4262, 0.2586], ["H", "2i", 0.2675, 0.5275, 0.8865], ["H", "2i", 0.3095, 0.9191, 0.1651], ["H", "2i", 0.3295, 0.4975, 0.3166], ["H", "2i", 0.3941, 0.1797, 0.5927], ["H", "2i", 0.4122, 0.667, 0.4061], ["H", "2i", 0.4275, 0.6829, 0.8514], ["H", "2i", 0.5077, 0.0777, 0.1473], ["C", "2i", 0.0856, 0.2219, 0.2412], ["C", "2i", 0.1881, 0.3154, 0.2363], ["C", "2i", 0.202, 0.3605, 0.8147], ["C", "2i", 0.2792, 0.0324, 0.1844], ["C", "2i", 0.3015, 0.4526, 0.8195], ["C", "2i", 0.3446, 0.265, 0.2039], ["C", "2i", 0.3713, 0.2579, 0.6566], ["C", "2i", 0.3882, 0.1209, 0.1749], ["C", "2i", 0.4395, 0.4671, 0.2602], ["C", "2i", 0.4454, 0.4448, 0.7401], ["C", "2i", 0.4612, 0.3529, 0.2001], ["C", "2i", 0.4783, 0.3442, 0.6572], ["Sb", "2i", 0.0495, 0.0812, 0.7701], ["Br", "2i", 0.0943, 0.682, 0.4459], ["Br", "2i", 0.1817, 0.7729, 0.0213], ["Br", "2i", 0.2364, 0.9584, 0.5936]], "relaxed_in": "r²SCAN+rVV10", "starting_structure": "a measured one from the Crystallography Open Database"}, "values": {"sites": {"Sb": {"isomer_shift_mm_per_s": -8.66, "quadrupole_coupling_mm_per_s": 5.8, "Vzz_1e21_V_per_m2": 13.2, "asymmetry": 0.99}}}, "ground_state": {"method": "r²SCAN+rVV10", "program": "dft", "energy_above_hull_meV_per_atom": 221, "magnetic_order": "none"}, "notes_on_the_results": {"notes": ["At Sb the asymmetry is so near 1 that the quadrupole coupling and Vzz have no sign.", "By Löwdin's projections, Sb's valence shell holds 1.92 s and 2.09 p electrons, of which the p orbital along the axis of Vzz holds 0.62 electrons, and the two across it 0.73 each on average. These counts move charge from anions to cations, so they compare only between sites with like neighbours, and to about 0.03 electron. In our tests an imbalance of under 0.2 electron followed the gradient poorly. In a few test crystals an s electron was worth about −19 mm/s of shift, and a p electron +1."]}, "run_times": {"this_property": ["r²SCAN+rVV10 single point with electric field gradients (56 atoms, 60 k-points): 28 s on 16 vCPUs (AMD EPYC).", "r²SCAN+rVV10 single point (56 atoms, 60 k-points): 59 s on 16 vCPUs (AMD EPYC).", "Together these used 23 vCPU-minutes."]}}